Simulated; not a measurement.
{"formula": "Sr6PdAu2N", "space_group": "P2_1/c", "property": "Mössbauer parameters", "of": {"nucleus": "197Au"}, "method": {"name": "r²SCAN", "program": "dft", "known_error": "Those of linear gold(I) were 11 to 38% too small, and those of square-planar gold(III) up to 1.9 mm/s off, most of all where the measured one is near zero."}, "notes": ["Spin–orbit coupling is left out, which can move the gradients at and beside Au. In our tests it moved some heavy elements' by next to nothing, and Bi's in Bi₂Se₃ by over half.", "The line was fitted to shifts from −1.47 to +2.45 mm/s, so one outside that range may be further off."], "structure": {"cell": {"a": 7.261, "b": 7.981, "c": 12.684, "beta": 123.27}, "sites": [["Sr", "4e", 0.1484, 0.1701, 0.4451], ["Sr", "4e", 0.2784, 0.7074, 0.4388], ["Sr", "4e", 0.3914, 0.0354, 0.2685], ["Pd", "2a", 0, 0, 0], ["Au", "4e", 0.2026, 0.0979, 0.7444], ["N", "2d", 0.5, 0, 0.5]], "relaxed_in": "r²SCAN", "starting_structure": "a calculated one from the Alexandria database"}, "values": {"sites": {"Au": {"isomer_shift_mm_per_s": null, "quadrupole_splitting_mm_per_s": 0.9, "Vzz_1e21_V_per_m2": 8.11, "asymmetry": 0.55, "Vzz_axis": "at 23° to its shortest bond (to Sr)"}}}, "ground_state": {"method": "r²SCAN", "program": "dft", "energy_above_hull_meV_per_atom": 67, "magnetic_order": "none"}, "notes_on_the_results": {"notes": ["The parameters are for atoms at rest. Velocities are for the γ ray of 77.3 keV. The splitting has the sign of eQVzz, for the ground level's tabulated quadrupole moment Q of +547 mb (Stone, IAEA, INDC(NDS)-0833, 2021).", "At Au the isomer shift comes out as +7.20 mm/s.", "By Löwdin's projections in the DFT code, Au's d orbitals hold 9.71 electrons, and dxy + dx²−y² − (dxz + dyz)/2 − dz² is +0.01, with z along the axis of Vzz. These counts move charge from anions to cations, so they compare only between sites with like neighbours, and to about 0.03 electron. A positive imbalance makes Vzz more positive, but uneven p orbitals, which aren't counted, often outweigh it.", "The isomer shift is against a source in Pt, from the density at the nucleus by a straight line that is fitted to the measured shifts of 12 sites. It misses those by nearly a fifth of their range, so the shift isn't given as a value."]}, "run_times": {"this_property": ["r²SCAN single point with electric field gradients (20 atoms, 288 k-points): 96 s on 16 vCPUs (Intel Xeon).", "r²SCAN single point with electric field gradients on a coarser k-mesh as a check (20 atoms, 168 k-points): 2.8 min on 4 vCPUs (Intel Xeon).", "r²SCAN single point (20 atoms, 168 k-points): 86 s on 16 vCPUs (Intel Xeon).", "Together these used 60 vCPU-minutes."]}}